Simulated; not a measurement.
{"formula": "RbNdMo2O8", "space_group": "Pbcn", "property": "point defect", "of": {"defect": "Rb on Nd's site"}, "method": {"name": "HSE06 supercell at one k-point, with the atoms held where r²SCAN left them after a search in PBEsol, and corrected for its size", "program": "VASP 6.6.1, with our DFT code for the band gap and the permittivities, and pydefect 0.10.1 for the correction", "known_error": "This sort of defect wasn't checked systematically, but donors' levels deeper than 0.1 eV were 0.3 eV from measured ones on average, and anion vacancies' 0.5 eV; it binds localised holes less deeply than our study in r²SCAN, by up to 2 eV in the widest gaps."}, "notes": ["The remaining notes are on the crystal's structure and ground state.", "Nd is calculated as trivalent, with its 4f electrons held in the core, so their moment and levels are left out. Its PAW file is pslibrary's, regenerated with an added f projector that was set by agreement with VASP.", "The gap in r²SCAN is usually too narrow, but the 4f levels that are left out, above all Pr's and Tb's, can really lie inside a wide gap, and make the real one narrower still."], "caution": "Some of these results are doubtful; see the notes after them.", "structure": {"cell": {"a": 5.184, "b": 19.056, "c": 8.261}, "sites": [["Rb", "4c", 0, 0.2299, 0.25], ["Nd", "4c", 0, 0.9933, 0.25], ["Mo", "8d", 0.0197, 0.3995, 0.5158], ["O", "8d", 0.1034, 0.3156, 0.9748], ["O", "8d", 0.2348, 0.4091, 0.683], ["O", "8d", 0.2205, 0.4015, 0.3431], ["O", "8d", 0.2452, 0.4629, 0.0011]], "relaxed_in": "r²SCAN", "starting_structure": "a measured one from the Crystallography Open Database"}, "values": {"stable_charges": null, "transition_levels": null}, "ground_state": {"method": "r²SCAN", "program": "our DFT code", "energy_above_hull_meV_per_atom": 0, "magnetic_order_without_4f_moments": "none"}, "notes_on_the_results": {"notes": ["Charges from +2 to −2 were calculated, in a supercell of 96 atoms whose images lie 9.8 Å apart. There, at one mean-value k-point, away from Γ, VASP relaxed 17 defect structures with PBEsol, and then, with r²SCAN, the best at each charge that the defect held. A relaxation stops, often at its first step in the second functional, once it is predicted to gain under 4 meV more in the first or 8 meV in the second, and that gain is counted. One that runs out of steps may have up to 50 meV left. The size correction (after Kumagai and Oba) uses a static permittivity taken as 6.3 to 10.4 by axis. In our DFT code's perturbation theory with r²SCAN a polar vibration is too near zero in frequency to fix the permittivity, and that vibration is taken as real and very soft.", "VASP then ran HSE06 on four of the defect's structures and on the perfect cell, with the atoms held. Those are the states that were stable in r²SCAN or might become so, and the hybrid hasn't tested any other charge. The valence-band top is the perfect cell's highest level, moved by r²SCAN's step from its k-point to the true top, and the gap of 5.1 eV is HSE06's by our DFT code. The 4f electrons of Nd are held in the core, so any band edge, level or trapping that they would bring is left out.", "Its levels in HSE06 aren't settled, since not every run finished soundly.", "Counting from the valence-band top, the study from r²SCAN's energies, in the same gap, has (+2/+1) at 0.42 eV; (+1/−1) unsettled at 0.97 eV; (−1/−2) at 2.37 eV. That study's energy at a charge of −1 isn't plain r²SCAN's, whose self-interaction tends to spread a carrier. The trapped hole's energy is taken from its orbital, as calculated in the same structure without that carrier. Not all of that study's levels are settled.", "These further numbers aren't settled. By HSE06's own states, at +1, −1 and −2, (+1/−1) lies 1.31 eV above the valence-band top, and (−1/−2) lies 1.85 eV above the valence-band top."]}, "run_times": {"this_property": ["Our DFT code, r²SCAN single point (48 atoms, 12 k-points): 31 s on 4 vCPUs (AMD EPYC).", "Our DFT code, HSE06 single point with band energies (48 atoms, 8 k-points, bands at 1 k-point): 2.8 min on 32 vCPUs (AMD EPYC).", "Our DFT code, r²SCAN single point with band energies (48 atoms, 24 k-points, bands at 4 k-points): 17 s on 16 vCPUs (AMD EPYC).", "Our DFT code, r²SCAN DFPT Γ-point phonons, permittivity and Born charges with their ground state (48 atoms, 12 k-points): 29 min on 16 vCPUs (AMD EPYC).", "pydefect, finite-size charge corrections, 29 runs: 2 to 4 s each on 4 vCPUs, summing to 82 s.", "Its runs, timed or not, include those on the perfect crystal, and the semilocal search for the defect's structures."]}}